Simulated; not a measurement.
{"formula": "SrGa2Se4", "space_group": "I422", "property": "relaxed structure and formation energy", "method": {"name": "r²SCAN+rVV10", "program": "dft"}, "notes": ["A learned potential took the relaxation's first steps, and DFT finished it. No distortion of lower symmetry was looked for, except any that an order of spins or orbitals brings, so the crystal may be unstable against one.", "The hull is built from a list of measured and predicted phases of these elements, in the same method. Most of those were relaxed by a learned potential and then loosely by DFT, which in a few left the potential's cell as it was.", "The gap in r²SCAN+rVV10 is typically 20 to 30% too narrow, by our tests."], "values": {"formation_energy_eV_per_atom": -1.215, "energy_above_hull_meV_per_atom": 20, "cohesive_energy_eV_per_atom": 3.9, "band_gap_eV": 2.17, "gap_is_direct": false, "least_direct_gap_eV": 2.34, "density_g_per_cm3": 4.88, "volume_Å3_per_atom": 26.41, "magnetic_order": "none", "dimensions_of_bonding": 3, "is_polar": false, "nearest_neighbours_Å": {"Ga–Se": 2.42, "Sr–Se": 3.26}, "neighbours": {"Sr": "8 Se at 3.26 Å", "Ga": "4 Se at 2.42 Å [GaSe₄ tetrahedron, angles 100 to 114°]", "Se": "2 Ga at 2.42 Å (80° apart) and 2 Sr at 3.26 Å"}, "shortest_distances_of_other_pairs_Å": {"Ga–Ga": 3.11, "Sr–Ga": 3.86}, "lowest_mixture_of_other_formulas": [{"formula": "Ga2Se3", "space_group": "Cc", "share_of_atoms": 0.714, "formation_energy_eV_per_atom": -0.694, "structure_is_from": "the Materials Project"}, {"formula": "SrSe", "space_group": "Fm-3m", "share_of_atoms": 0.286, "formation_energy_eV_per_atom": -2.388, "structure_is_from": "the Materials Project"}], "energy_above_that_mixture_meV_per_atom": -37}, "structure": {"cell": {"a": 7.71, "c": 6.22}, "sites": [["Sr", "2a", 0, 0, 0], ["Ga", "4c", 0, 0.5, 0], ["Se", "8j", 0.1698, 0.6698, 0.25]], "relaxed_in": "r²SCAN+rVV10", "before_relaxation": {"source": "a calculated one from the Alexandria database", "space_group": "I422", "cell": {"a": 7.843, "c": 6.302}, "sites": [["Sr", "2a", 0, 0, 0], ["Ga", "4c", 0, 0.5, 0], ["Se", "8j", 0.1692, 0.6692, 0.25]]}}, "notes_on_the_results": {"notes": ["Through its 8 Se, Sr shares edges with 4 Ga, and corners with 8 Sr and 8 Ga. Through its 4 Se, Ga shares edges with 2 Sr and 2 Ga, and corners with 4 Sr.", "The formation energy is relative to fcc Sr (ferromagnetic in r²SCAN+rVV10, unlike the real metal; the moments lower that metal by about 8 meV per Sr atom), α-Ga and trigonal Se.", "The crystal lies 20 meV per atom above another structure of this formula, one from OQMD in space group Fddd. That structure has a formation energy of −1.235 eV per atom and 26.6 Å³ per atom, and is listed with 56 atoms in its primitive cell. On its own mesh of k-points, that structure's gap is 2.4 eV in r²SCAN+rVV10.", "Another structure of this formula, one from the Materials Project in space group Cccm, lies 15 meV per atom below the crystal.", "No moments survive from a start with parallel spins.", "The band gap is indirect, from a point near k = (0.25, 0.25, 0) to the zone-boundary point k = (1, 0, 0). The least direct gap lies at the zone-boundary point k = (1, 0, 0). Here k is in the reciprocal axes of the conventional cell."], "on_the_method": {"known_error": "On compounds with a large volume per atom in our tests, it missed measured formation enthalpies by 0.06 eV per atom and volumes by 1.7% on average. Its competing phases and elements may have used any of our builds. Put on one zero, their energies agreed within 0.13 meV per atom in nine of ten, but about one magnetic run in fifty ended in another state."}}, "run_times": {"relaxation_and_ground_state": ["The learned potential PET-MAD, first guess at the structure, which DFT may not use (7 atoms): 10 s on 4 vCPUs (AMD EPYC).", "r²SCAN+rVV10 single point, 2 runs (7 atoms): 10 s (192 k-points) and 12 s (45 k-points, spin-polarised) on 4 vCPUs (AMD EPYC).", "r²SCAN+rVV10 relaxation (7 atoms, 45 k-points, 5 steps): 10 s on 4 vCPUs (AMD EPYC).", "r²SCAN+rVV10 single point with band energies, 3 runs (7 atoms, 45 k-points): from 8 s (bands at 9 k-points) to 16 s (bands at 61 k-points) on 4 vCPUs (AMD EPYC), summing to 36 s.", "Together these used 5.2 vCPU-minutes."]}}